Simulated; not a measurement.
{"formula": "Mg5IrPd4", "space_group": "P4/mmm", "property": "Mössbauer parameters", "of": {"nucleus": "193Ir"}, "method": {"name": "r²SCAN", "program": "dft", "known_error": "These runs use's own PAW data, which differ from the ground state's."}, "notes": ["Spin–orbit coupling is left out, which can move the gradients at and beside Ir. In our tests it moved some heavy elements' by next to nothing, and Bi's in Bi₂Se₃ by over half."], "structure": {"cell": {"a": 3.172, "c": 15.359}, "sites": [["Mg", "1a", 0, 0, 0], ["Mg", "2g", 0, 0, 0.2018], ["Mg", "2g", 0, 0, 0.405], ["Ir", "1d", 0.5, 0.5, 0.5], ["Pd", "2h", 0.5, 0.5, 0.1005], ["Pd", "2h", 0.5, 0.5, 0.3008]], "relaxed_in": "r²SCAN", "starting_structure": "a calculated one from the Alexandria database"}, "values": {"sites": {"Ir": {"isomer_shift_mm_per_s": -0.39, "quadrupole_splitting_mm_per_s": 1.13, "Vzz_1e21_V_per_m2": 7.32, "asymmetry": 0, "Vzz_axis": "along c"}}}, "ground_state": {"method": "r²SCAN", "program": "dft", "energy_above_hull_meV_per_atom": 8, "magnetic_order": "none"}, "notes_on_the_results": {"notes": ["The parameters are for atoms at rest. Velocities are for the γ ray of 73 keV. The splitting has the sign of eQVzz, for the ground level's tabulated quadrupole moment Q of +751 mb (Stone, IAEA, INDC(NDS)-0833, 2021).", "By Löwdin's projections in the DFT code, Ir's d orbitals hold 8.66 electrons, and dxy + dx²−y² − (dxz + dyz)/2 − dz² is −0.06, with z along the axis of Vzz. These counts move charge from anions to cations, so they compare only between sites with like neighbours, and to about 0.03 electron. A positive imbalance makes Vzz more positive, but uneven p orbitals, which aren't counted, often outweigh it.", "The isomer shift is against Ir metal, from the density at the nucleus by a straight line that is fitted to the measured shifts of 7 sites. So few sites make the known error itself unsure, and five of them are complex ions, which we calculated in salts of our own choice."]}, "run_times": {"this_property": ["r²SCAN single point with electric field gradients (10 atoms, 2,592 k-points): 39 s on 4 vCPUs (Intel Xeon).", "r²SCAN single point with electric field gradients on a coarser k-mesh as a check (10 atoms, 1,176 k-points): 62 s on 4 vCPUs (Intel Xeon).", "r²SCAN single point (10 atoms, 576 k-points): 21 s on 4 vCPUs (AMD EPYC).", "Together these used 8.1 vCPU-minutes."]}}